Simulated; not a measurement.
{"formula": "YAg2Sb2", "space_group": "Cmcm", "property": "electric field gradients and quadrupole couplings", "method": {"name": "r²SCAN", "program": "dft", "known_error": "In our tests on 74 crystals, 83 quadrupole couplings of various elements lay typically 10% from the measured ones, and within 25% four times in five, though small ones can be far off."}, "notes": ["The gradients are for atoms at rest. Vzz is the tensor's principal value of largest size. A coupling is the size of eQVzz/h, for the isotope's tabulated quadrupole moment Q (Stone, IAEA, INDC(NDS)-0833, 2021). A site's number counts its element's sites in the structure's order.", "Spin–orbit coupling is left out, which can move the gradients at and beside Sb. In our tests it moved some heavy elements' by next to nothing, and Bi's in Bi₂Se₃ by over half."], "caution": "Some of these results are doubtful; see the notes after them.", "values": {"sites": {"Y": {"Vzz_1e21_V_per_m2": 1.75, "asymmetry": 0.15}, "Ag1": {"Vzz_1e21_V_per_m2": -2.17, "asymmetry": 0.54}, "Ag2": {"Vzz_1e21_V_per_m2": 2.86, "asymmetry": 0.62}, "Sb1": {"Vzz_1e21_V_per_m2": 23.9, "asymmetry": 0.04, "Vzz_axis": "along b", "isotope": "121Sb", "quadrupole_coupling_size_MHz": 314, "highest_NQR_line_MHz": 94.0}, "Sb2": {"Vzz_1e21_V_per_m2": -33.0, "asymmetry": 0.02, "Vzz_axis": "along b", "isotope": "121Sb", "quadrupole_coupling_size_MHz": 433, "highest_NQR_line_MHz": 130}}}, "structure": {"cell": {"a": 4.313, "b": 24.993, "c": 4.292}, "sites": [["Y", "4c", 0, 0.1522, 0.25], ["Ag", "4c", 0, 0.5383, 0.25], ["Ag", "4c", 0, 0.9608, 0.25], ["Sb", "4c", 0, 0.3848, 0.25], ["Sb", "4c", 0, 0.7502, 0.25]], "relaxed_in": "r²SCAN", "starting_structure": "a calculated one from the Alexandria database"}, "ground_state": {"method": "r²SCAN", "program": "dft", "energy_above_hull_meV_per_atom": 25, "magnetic_order": "none"}, "notes_on_the_results": {"notes": ["By Löwdin's projections, Sb1's p orbital along the axis of Vzz holds 1.20 electrons, and the two across it 1.38 each on average; Sb2's p orbital along the axis of Vzz holds 1.38 electrons, and the two across it 1.02 each on average. These counts move charge from anions to cations, so they compare only between sites with like neighbours, and to about 0.03 electron. In our tests such counts followed large changes of a gradient, but not always those of about 10%.", "At Y, Ag1 and Ag2, a coarser mesh of k-points may change the gradient by up to a quarter, or by 0.04 × 10²¹ V/m² where it is small."]}, "run_times": {"this_property": ["r²SCAN single point with electric field gradients, 2 runs (10 atoms): 15 s (810 k-points) and 29 s (1,760 k-points) on 16 vCPUs (AMD EPYC).", "r²SCAN single point (10 atoms, 384 k-points): 42 s on 4 vCPUs (AMD EPYC).", "Together these used 15 vCPU-minutes."]}}